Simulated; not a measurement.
{"formula": "Ba3Co2RuO9", "space_group": "Cm", "property": "magnetic ordering temperature, exchange couplings and magnons", "method": {"name": "r²SCAN linear response, with a classical Monte Carlo", "program": "The DFT code and UppASD 6.0.2", "known_error": "On insulators it came within a fifth of the measured ordering temperature for 10 of 16 in our first test, but within a quarter for only 3 of 11 in a second, where it gave 0.5 to 5 times the measured one."}, "notes": ["The spins are turned slightly, with all the electrons free to relax, and the energy is mapped on E = −Σ J e·e over pairs of unit vectors, so a positive J favours parallel spins.", "The magnons are from linear spin-wave theory without anisotropy.", "The response is on a k-mesh of 84 points, with 312 empty bands and a smearing of 0.05 eV.", "Moments on 4d and 5d elements, here Ru, often shrink when they're turned far, which this model leaves out. Of the insulators on which we first tested this response against measurement, only one had such spins.", "The response leaves out the U with which the crystal was relaxed.", "The Curie–Weiss temperature is much rougher than an ordering temperature, and can have the wrong sign where couplings compete.", "A coupling's neighbours are the number of such pairs that an atom of its first site has, on average.", "An element's sites are numbered as they come in the structure.", "The remaining notes are on the crystal's structure and ground state.", "r²SCAN+U can choose the wrong magnetic order, or give one to a crystal that really has none.", "With a U, an order of the d orbitals can distort a crystal far more than it really does."], "caution": "The crystal's structure or ground state is in some doubt; see the notes after the results.", "values": {"neel_temperature_K": 51, "mean_field_temperature_K": 119, "curie_weiss_temperature_K": -78, "model_keeps_the_order": true, "magnon_bandwidth_meV": 59, "fastest_magnon_speed_km_per_s": 9.8, "slowest_magnon_speed_km_per_s": 4.6, "mean_spins_with_what_they_induce_μB": {"Co1": 0.82, "Ru": 2.8}, "chief_couplings": [{"pair": "Co1–Ru", "distance_Å": 2.57, "neighbours": 1, "spins": "opposed", "J_meV": -20.8}, {"pair": "Co1–Ru", "distance_Å": 5.57, "neighbours": 1, "spins": "parallel", "J_meV": 2.5}, {"pair": "Co1–Ru", "distance_Å": 5.57, "neighbours": 1, "spins": "opposed", "J_meV": -2.1}, {"pair": "Co1–Ru", "distance_Å": 5.57, "neighbours": 1, "spins": "opposed", "J_meV": -0.3}, {"pair": "Co1–Co1", "distance_Å": 5.69, "neighbours": 2, "spins": "parallel", "J_meV": -0.41}, {"pair": "Co1–Co1", "distance_Å": 5.69, "neighbours": 2, "spins": "opposed", "J_meV": -0.19}, {"pair": "Co1–Co1", "distance_Å": 5.69, "neighbours": 2, "spins": "opposed", "J_meV": -0.01}, {"pair": "Ru–Ru", "distance_Å": 5.69, "neighbours": 2, "spins": "opposed", "J_meV": -3.1}, {"pair": "Ru–Ru", "distance_Å": 5.69, "neighbours": 2, "spins": "opposed", "J_meV": -1.8}, {"pair": "Ru–Ru", "distance_Å": 5.69, "neighbours": 2, "spins": "parallel", "J_meV": 0.1}]}, "structure": {"cell": {"a": 9.864, "b": 5.681, "c": 7.787, "beta": 114.71}, "sites": [["Ba", "2a", 0, 0, 0], ["Ba", "2a", 0.2104, 0, 0.6295], ["Ba", "2a", 0.4349, 0, 0.2996], ["Co", "2a", 0.7212, 0, 0.1603], ["Co", "2a", 0.8366, 0, 0.5038], ["Ru", "2a", 0.5985, 0, 0.7969], ["O", "2a", 0.5134, 0, 0.9864], ["O", "2a", 0.7202, 0, 0.6573], ["O", "2a", 0.9253, 0, 0.3304], ["O", "4b", 0.2055, 0.2819, 0.3276], ["O", "4b", 0.2375, 0.279, 0.9891], ["O", "4b", 0.4702, 0.2518, 0.6581]], "relaxed_in": "r²SCAN+U (U = 2.3 eV on Co)", "starting_structure": "a guess, made by putting other elements into another crystal's structure, and relaxing or resizing it with learned potentials"}, "ground_state": {"method": "r²SCAN+U", "program": "dft", "energy_above_hull_meV_per_atom": 10, "magnetic_order": "antiferromagnetic"}, "notes_on_the_results": {"notes": ["In this calculation it is an insulator. That is judged on a k-mesh, between whose points so narrow a gap may close. The moments on O2 (0.22 μB) and O6 (0.21 μB) count as induced, and not as spins.", "All of one atom's couplings add up to: Co1 +25.9, Ru +34.8 meV. In such a sum each counts as positive where it favours this order. The model fades them out between 7 and 14 Å, and each sum is of the faded ones, though the chief couplings are given whole. In the model, parallel spins lie 28 meV per spin above this order, with the structure held.", "In the model this order is stable against every small turn, so no spiral, canting or other order lies lower.", "With the same couplings, quantum spins that all had one S would have mean-field and Curie–Weiss temperatures (S + 1)/S times as large as these classical ones. But the model's moments differ in size, and if the real spins do too, no such factor holds.", "The remaining notes are on the crystal's structure and ground state.", "The crystal's structure is within 0.1 Å of space group R3m.", "The crystal's relaxation began in space group R3m with 15 atoms in the primitive cell, and didn't keep that symmetry.", "Against the structure on which the magnetic orders were first compared, the lowest one's relaxation shifts atoms by up to 0.06 Å.", "The crystal has moments on Ru, which has no U, and in our tests on such compounds the gap in r²SCAN+U was typically a third of HSE06's.", "The ground state leaves out spin–orbit coupling, which is strong on Ru, and can change or remove the moments, and with them the order and any gap."]}, "run_times": {"this_property": ["r²SCAN single point (30 atoms, 40 k-points, spin-polarised, light settings): 80 s on 16 vCPUs (AMD EPYC).", "r²SCAN single point with exchange couplings (30 atoms, 84 k-points, spin-polarised): 26 min on 32 vCPUs (AMD EPYC).", "UppASD, classical Heisenberg Monte Carlo temperature scan with the model's ground state and spin waves (4 spins and 224 couplings per cell, supercells of some thousands of spins): 28 s on 16 vCPUs (Intel Xeon).", "Together these used 15 vCPU-hours."]}}